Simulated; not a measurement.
{"formula": "MgTa2O6", "space_group": "Pbcn", "property": "doping limits", "method": {"name": "r²SCAN supercells of the charged native defects, at one k-point, corrected for their size, and set against HSE06's band edges", "program": "VASP 6.6.1, with our DFT code for the band edges and the permittivity, and pydefect 0.10.1 for the correction", "known_error": "Where two crystals' limits differed by 0.75 eV or more, the one with the lower value had reached the higher measured carrier density in 26 of 26 p-type pairs, mostly against three oxides, and 36 of 47 n-type ones, and in wide gaps the limits can be too hopeful by 0.7 eV or more."}, "notes": ["The limits are from vacancies of Mg, Ta and O; interstitial Mg, Ta and O; the antisites O on Mg, O on Ta, Mg on O, Ta on O, Ta on Mg and Mg on Ta. Net charges are in brackets, with any spin. With its electrons paired, each is taken at its usual charges, or, if it has none, at growing charges of both signs, up to one that is too great for it, and beyond 4 only as far as its ions' full charges lead. Unpaired electrons are tried where one of those states has a level for them. A listed state needn't be the defect's stable one anywhere in the gap, and at a high charge may include carriers that the host traps beside it. The supercell has 144 atoms, and its images lie 11.4 Å apart. There, at one mean-value k-point, away from Γ, VASP relaxed 104 defect structures with PBEsol, and then, with r²SCAN, each defect's best at each charge that it held. A relaxation stops, often at its first step in the second functional, once it is predicted to gain under 4 meV more in the first or 8 meV in the second, and that gain is counted. One that runs out of steps may have up to 50 meV left. The size correction (after Kumagai and Oba) uses a static permittivity of 12 to 24 by axis.", "A limit is the Fermi level at which the first of these native defects costs nothing, and says nothing of whether a dopant dissolves or is shallow.", "The remaining notes are on the crystal's structure and ground state.", "In a wide-gap oxide of Ti, V, Nb, Ta, Mo or W, the gap in r²SCAN is typically 0 to 15% below the measured edge of absorption, by our tests."], "values": {"host_band_gap_eV": 5.76, "p_type_limit_above_valence_band_eV": 2.13, "n_type_limit_below_conduction_band_eV": null, "growth_for_these_limits": "the best for each doping"}, "structure": {"cell": {"a": 14.19, "b": 5.713, "c": 5.038}, "sites": [["Mg", "4c", 0, 0.1606, 0.25], ["Ta", "8d", 0.1598, 0.3215, 0.7424], ["O", "8d", 0.0793, 0.1155, 0.5902], ["O", "8d", 0.0962, 0.3952, 0.0712], ["O", "8d", 0.2442, 0.3745, 0.4176]], "relaxed_in": "r²SCAN", "starting_structure": "a guess, made by putting other elements into another crystal's structure, and relaxing or resizing it with learned potentials"}, "ground_state": {"method": "r²SCAN", "program": "our DFT code", "energy_above_hull_meV_per_atom": 0, "magnetic_order": "none"}, "notes_on_the_results": {"notes": ["Aligned by the mean electrostatic potential, HSE06's valence-band top lies 0.75 eV below r²SCAN's, and its conduction-band bottom 0.36 eV above r²SCAN's, whose gap is 4.66 eV with the supercell's settings. These values leave out spin–orbit coupling, which narrows the ground state's gap by 0.03 eV. HSE06 can make a gap this wide too narrow, and both limits too hopeful. In our tests the limits were up to 0.7 eV too hopeful in main-group oxides and nitrides, and the gaps fell shortest in salts, while those of titanates and a tantalate were about right. The chemical potentials are bounded by the crystal's competing phases, calculated in our DFT code with r²SCAN at 0 K, and by O₂ at 1000 K and 1 bar, with free energies from CODATA and the NIST-JANAF tables. Any lower form of its own formula is ignored.", "p-type limit: 2.13 eV, counted from the valence-band top into the gap. With the Fermi level there, Ta on Mg (3+) costs nothing. This is in the growth that favours p-type doping most, with chemical potentials, counted from the elements at 0 K, of −4.97 eV for Mg, −8.35 eV for Ta and −1.10 eV for O, in equilibrium with O₂ gas at 1000 K and 1 bar and solid Mg₄Ta₂O₉ from the Materials Project.", "In that growth, with the Fermi level at the valence-band top, the formation energies, in the order in which the donors would pin it, are −6.38 eV for Ta on Mg (3+), −3.26 eV for interstitial Mg (2+), −6.81 eV for interstitial Ta (5+), −2.42 eV for the O vacancy (2+), −7.88 eV for Ta on O (7+), −4.18 eV for Mg on O (4+), −2.09 eV for Ta on Mg (2+, spin 1/2), −3.52 eV for interstitial Ta (4+, spin 1/2), −4.36 eV for Ta on O (6+, spin 1/2), −1.37 eV for Mg on O (3+, spin 1/2), −1.81 eV for Ta on O (5+), 0.71 eV for Ta on O (4+, spin 1/2), 1.99 eV for Mg on O (2+), 4.46 eV for Ta on O (3+), 1.53 eV for the O vacancy (+, spin 1/2), 1.65 eV for interstitial Mg (+, spin 1/2), 4.65 eV for O on Mg (2+, spin 1), 8.23 eV for Ta on O (2+, spin 1/2), 5.33 eV for O on Mg (+, spin 1/2), 6.81 eV for Mg on O (+, spin 1/2), 7.87 eV for O on Ta (+, spin 1) and 12.05 eV for Ta on O (+). Ta on Mg (3+) has 6 O at 1.97 to 2.05 Å, where Mg had 6 O at 2.07 to 2.11 Å.", "n-type limit: not settled, since a calculation gave no energy for the Ta vacancy (5−), which might pin first. The structures that did settle put it at 0.31 eV or more, counted from the conduction-band bottom into the gap. With the Fermi level at that value, the Mg vacancy (2−) and Mg on Ta (3−) cost nothing. This is with chemical potentials, counted from the elements at 0 K, of −2.22 eV for Mg, 0.00 eV for Ta and −4.34 eV for O, in equilibrium with elemental Ta.", "In that growth, with the Fermi level at the conduction-band bottom, the formation energies, in the order in which the acceptors would pin it, are −0.61 eV for the Mg vacancy (2−), −0.92 eV for Mg on Ta (3−), 0.71 eV for interstitial O (2−), 2.42 eV for Ta on O (3−), 3.37 eV for Mg on O (4−), 1.93 eV for Mg on Ta (2−, spin 1/2), 3.74 eV for Mg on O (3−, spin 1/2), 6.60 eV for O on Ta (5−), 3.04 eV for Ta on O (2−, spin 1/2), 7.59 eV for O on Ta (4−, spin 1/2), 7.85 eV for O on Mg (4−), 4.31 eV for Mg on O (2−), 7.13 eV for O on Mg (3−, spin 1/2), 10.05 eV for O on Ta (3−), 3.67 eV for Ta on O (−), 4.27 eV for interstitial O (−, spin 1/2), 4.76 eV for Mg on O (−, spin 1/2), 4.90 eV for the Mg vacancy (−, spin 1/2), 12.41 eV for O on Ta (2−, spin 1/2) and 16.31 eV for O on Ta (−). Where a defect costs more at a greater charge, by these energies it never takes that charge with the Fermi level in the gap. For O on Mg (2−) there is only a rough estimate from PBEsol, by which it would pin the Fermi level later. Around the Mg vacancy (2−), its 6 nearest O (at first 2.07 to 2.11 Å away) move about 0.15 Å outwards.", "O on Mg (4+), O on Mg (3+), O on Ta (3+) and O on Ta (2+) are left out, since each doesn't hold that charge here, and takes electrons from the valence band or from distant atoms. O on Ta (7−) and O on Ta (6−) are left out, since each doesn't hold that charge here, and gives electrons to the conduction band or to distant atoms. Whether a defect holds a charge was tested only in PBEsol or r²SCAN, so a state that is left out might be held with the Fermi level between r²SCAN's band edge and HSE06's. A hole or an electron in a wide orbital that is made of a band's own states is taken to move with that band's edge from r²SCAN to HSE06. The formation energies above include that change, which is 0.75 eV for the Mg vacancy (−, spin 1/2)."]}, "run_times": {"this_property": ["Our DFT code, r²SCAN single point (36 atoms, 24 k-points): 12 s on 4 vCPUs (Intel Xeon).", "Our DFT code, HSE06 single point with band energies (36 atoms, 18 k-points, bands at 2 k-points): 74 s on 16 vCPUs (AMD EPYC).", "Our DFT code, r²SCAN single point with band energies (36 atoms, 50 k-points, bands at 4 k-points): 5 s on 16 vCPUs (AMD EPYC).", "Our DFT code, r²SCAN DFPT Γ-point phonons, permittivity and Born charges with their ground state (36 atoms, 24 k-points, further k-points of its own for the field's response): 77 s on 16 vCPUs (AMD EPYC).", "pydefect, finite-size charge corrections, 148 runs: 1 to 4 s each on 4 vCPUs, summing to 4.5 min.", "Its runs, timed or not, include those on the perfect crystal, and any on an element, but not those behind its hull of competing phases."]}}